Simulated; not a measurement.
{"formula": "Ga2TeS2", "space_group": "I4_1md", "property": "point defect", "of": {"defect": "N on S's site"}, "method": {"name": "r²SCAN+rVV10 supercell at one k-point, searched from several starting structures in PBEsol, corrected for its size, and set against HSE06's band edges", "program": "VASP 6.6.1, with our DFT code for the band edges and the permittivity, and pydefect 0.10.1 for the correction", "known_error": "Twenty-four acceptors' levels were 0.26 eV from measured ones on average, and mostly too deep, and localised holes were up to 0.8 eV too deep; formation energies were 0.5 eV off for Schottky and Frenkel pairs, nearly all in halides, and a like calculation of neutral oxygen vacancies was 0.8 eV off."}, "notes": ["Charges from +1 to −1 were calculated, in a supercell of 50 atoms whose images lie 10.1 Å apart. There, at one mean-value k-point, away from Γ, VASP relaxed ten defect structures with PBEsol, and then, with r²SCAN+rVV10, the best at each charge that the defect held. A relaxation stops, often at its first step in the second functional, once it is predicted to gain under 4 meV more in the first or 8 meV in the second, and that gain is counted. One that runs out of steps may have up to 50 meV left. The size correction (after Kumagai and Oba) uses a static permittivity of 7.4 to 9.1 by axis.", "The remaining notes are on the crystal's structure and ground state.", "The gap in r²SCAN+rVV10 is typically 20 to 30% too narrow, by our tests.", "With spin–orbit coupling a gap in r²SCAN+rVV10 is usually too narrow, so it needn't be nearer the real one than the gap without."], "caution": "Some of these results are doubtful; see the notes after them.", "values": {"host_band_gap_eV": 3.02, "stable_charges": [0, -1], "further_charges_may_be_stable": true, "transition_levels": [{"charges": "0/-1", "above_valence_band_eV": 0.84, "below_conduction_band_eV": 2.18, "kind": "hole localised at the defect"}], "formation_energy_with_fermi_level_at_valence_band_top_eV": {"+1": 2.36, "0": 2.16, "-1": 3.0}, "formation_energy_with_fermi_level_in_mid_gap_eV": 1.5, "growth_for_these_energies": {"favours_the_defect": "most", "chemical_potentials_from_elements_at_0_K_eV": {"N": -1.03, "S": -1.07}, "in_equilibrium_with": ["N₂ gas at 1000 K and 1 bar", "solid GaS from the Materials Project", "solid GaTe from the Materials Project"]}, "unpaired_electrons": {"0": 1, "-1": 0}, "capture_of_a_carrier": {"charge_before": 0, "captures": "electron", "zero_phonon_line_eV": 2.18, "relaxation_energy_eV": 0.53, "mean_phonon_energy_meV": 35, "huang_rhys_factor": 15.2, "classical_barrier_to_nonradiative_capture_eV": 1.27, "emission_peak_if_radiative_eV": 1.64, "emission_width_at_300_K_eV": 0.42}}, "structure": {"cell": {"a": 7.079, "c": 10.117}, "sites": [["Ga", "8b", 0, 0.2222, 0], ["Te", "4a", 0, 0, 0.5883], ["S", "8b", 0, 0.2579, 0.2248]], "relaxed_in": "r²SCAN+rVV10", "starting_structure": "a calculated one from the Materials Project"}, "ground_state": {"method": "r²SCAN+rVV10", "program": "our DFT code", "energy_above_hull_meV_per_atom": 0, "magnetic_order": "none"}, "notes_on_the_results": {"notes": ["Aligned by the mean electrostatic potential, HSE06's valence-band top lies 0.30 eV below r²SCAN+rVV10's, and its conduction-band bottom 0.28 eV above r²SCAN+rVV10's, whose gap is 2.43 eV with the supercell's settings. These values leave out spin–orbit coupling, which narrows the ground state's gap by 0.12 eV. Unless it is said below, a deep level stays put while those edges move, so its depth changes by that edge's shift.", "At the level (0/−1) the hole is localised on a single N (one with 3 Ga neighbours). Its energy is taken from the orbital that it empties, in the distorted cell with that orbital filled, since r²SCAN would spread it out, and moves with the valence-band top from r²SCAN to HSE06. It isn't known whether the defect can turn positive, since no starting structure put a second hole into the first one's distortion.", "At a charge of −1, it has 3 Ga at 1.87 to 1.92 Å, where S had 3 Ga at 2.29 to 2.34 Å, and lies 0.4 Å off the site. At a charge of 0 the defect has the localised hole. 57% of its orbital is on one N, with 19% on one S nearby. The N's 3 bonds to Ga, of 1.87 to 1.92 Å, lengthen by 0.04 Å.", "At a charge of +1 it or the atoms near it can rearrange, but the best such structure that was found misses being stable by 0.20 eV where it comes nearest: it has 1 S at 1.83 Å and 3 Ga at 1.99 to 2.02 Å, where S had 3 Ga at 2.29 to 2.34 Å, and lies 1.1 Å off the site, and one S atom has moved 0.8 Å towards the defect's site.", "At a charge of 0 the defect can capture an electron from the conduction-band bottom, which frees 2.18 eV. The atoms then move, by 2.6 amu^½ Å in mass-weighted distance, and give 0.53 eV to phonons, so the emission peaks at 1.64 eV. Of that relaxation, 0.09 eV is the correction for the cell's size, mostly for the ions' polarisation beyond it. The motion and its forces are only those within the cell. By the forces that set off that motion, the phonons' mean energy is 35 meV, and so the Huang–Rhys factor is 15. That makes the band 0.32 eV wide at half its height in the cold, and 0.42 eV at 300 K. The two states' parabolas cross 1.3 eV up, which is the classical barrier to capture without light. Any error in HSE06's gap passes into these energies. Stiff modes rule the phonons' mean energy, so the Huang–Rhys factor is a lower bound. In our tests in GaN, this method's emission peaks were 0.15 to 0.9 eV too low.", "N₂ is taken as no richer than at 1000 K and 1 bar, and all else is at 0 K. With the Fermi level less than 0.01 eV below the conduction-band bottom its energy is below zero, so it would form until it had pushed the Fermi level back.", "Only the nearest neighbours are listed, so longer bonds may be left out. HSE06 often makes so wide a gap too narrow, by a few tenths of an eV or, in the widest, by over 2 eV, so levels may lie further from one edge or both than is given, and one just inside the true gap may be missed. The edges' error also passes into the formation energies of charged states, and of those with a shallow or localised carrier."]}, "run_times": {"this_property": ["Our DFT code, r²SCAN single point, 2 runs (10 atoms): 7 s (75 k-points) and 13 s (144 k-points) on 4 vCPUs.", "Our DFT code, r²SCAN single point with band energies, 3 runs (10 atoms, 75 k-points): from 12 s (bands at 4 k-points) to 16 s (bands at 43 k-points) on 4 vCPUs, summing to 42 s.", "Our DFT code, HSE06 single point with band energies (10 atoms, 75 k-points, bands at 2 k-points): 81 s on 16 vCPUs (AMD EPYC).", "Our DFT code, r²SCAN DFPT Γ-point phonons, permittivity and Born charges with their ground state (10 atoms, 75 k-points, further k-points of its own for the field's response): 33 s on 16 vCPUs (AMD EPYC).", "pydefect, finite-size charge corrections, 16 runs: 2 to 4 s each on 4 vCPUs (AMD EPYC), summing to 51 s.", "Its runs, timed or not, include those on the perfect crystal, and any on an element, but not those behind its hull of competing phases."]}}